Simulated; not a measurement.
{"formula": "Fe2V2O7", "space_group": "C2/m", "property": "altermagnetism and spin splitting", "method": {"name": "r²SCAN+U (U = 2.5 eV on Fe and 1 eV on V)", "program": "dft", "known_error": "Its classing of a given order agreed with a second analysis for all 137 antiferromagnets in our tests, so it is as sure as the calculated order and structure."}, "notes": ["In the calculated order, spins are parallel out to 3.38 Å, and opposed in all of the Fe–Fe pairs at 4.92 Å and in 2/7 at 5.43 Å. The real crystal's pattern can be another.", "The remaining notes are on the crystal's structure and ground state.", "In our tests on oxides, the gap in r²SCAN with a U missed measured ones by 0.5 eV on average, and was about as often too wide as too narrow.", "r²SCAN+U can choose the wrong magnetic order, or give one to a crystal that really has none."], "structure": {"cell": {"a": 6.408, "b": 8.749, "c": 4.922, "beta": 101.19}, "sites": [["Fe", "4g", 0, 0.3108, 0], ["V", "4i", 0.247, 0, 0.3979], ["O", "2c", 0, 0, 0.5], ["O", "4i", 0.4163, 0, 0.7199], ["O", "8j", 0.2367, 0.1638, 0.2062]], "relaxed_in": "r²SCAN+U (U = 2.5 eV on Fe and 1 eV on V)", "starting_structure": "a calculated one from the Open Quantum Materials Database"}, "values": {"is_altermagnet": false, "largest_spin_moment_within_a_sphere_μB": 3.45}, "ground_state": {"method": "r²SCAN+U", "program": "dft", "energy_above_hull_meV_per_atom": 33, "magnetic_order": "antiferromagnetic"}, "notes_on_the_results": {"notes": ["It isn't an altermagnet, since a translation takes one spin's atoms to the other's, which makes the two spins' bands the same at every k-point. None of the orders that were searched is one."]}}